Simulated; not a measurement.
{"formula": "BeO", "space_group": "P6_3mc", "property": "band gap's change with temperature", "method": {"name": "the non-adiabatic theory of Allen, Heine and Cardona, with r²SCAN's electrons and harmonic phonons from displaced atoms in a supercell, and a learned potential's thermal expansion", "program": "VASP 6.6.1, with our DFT code for the Born charges, the electronic permittivity and the expansion's effect on the gap; UPET 0.3.1 for the learned potentials; phonopy 4.13.0 to test the phonons; and our own scripts for the force constants, the longest polar waves, Fröhlich's estimate and the expansion", "known_error": "In our tests on tetrahedral group IV, III–V and II–VI semiconductors, 12 slopes near 300 K were typically 12% off measurement, mostly too gentle, and 15 zero-point shifts 40% off (most against the values in Miglio et al., arXiv:2011.12765), mostly too large in size, but other crystals may err far more: in LiH the method missed nearly all of the gap's measured fall from 0 to 300 K."}, "notes": ["Each shift, and each change of the cell, is from the static crystal, whose atoms are at rest. A band edge's shift is positive upward in energy. The edges' wave vectors are the ground state's, and a real or warm crystal may order its valleys otherwise. Excitons, spin–orbit coupling and the phonons' anharmonicity are left out.", "The thermal expansion is by the quasi-harmonic approximation to first order, in the learned potential PET-OMAD, on a structure that the potential relaxed and DFT didn't. Its strains are put on the cell that is given, and DFT gives their effect on the gap.", "Such potentials' expansions are typically 10 to 20% off measurement, and sometimes far more, and they often err on which axis expands more.", "The phonons were calculated in one supercell, of 96 atoms and with one wave vector for its electrons, and interpolated to a mesh of 42×42×26, with a correction for longer polar waves.", "A broadening of the levels by 20 meV leaves the polar phonons' part of the slope unsure by about 20%, and usually too steep.", "The interpolation has the atoms' dipoles but not their quadrupoles, which overstates the piezoelectric coupling to sound, and can steepen the gap's fall by a few hundredths of a meV/K.", "Fröhlich's binding, αħω, is what the field of the polar phonons alone would give a carrier at its band edge, and is only for comparison. Its mass is the square of the mean of √m over directions and over the edge's bands, a polar phonon's energy from the edge.", "The gap at 300 K is the ground state's gap plus the shift, so it has that gap's error.", "The remaining notes are on the crystal's structure and ground state.", "The gap in r²SCAN is typically 20 to 30% too narrow, by our tests."], "structure": {"cell": {"a": 2.69, "c": 4.37}, "sites": [["Be", "2b", "1/3", "2/3", 0], ["O", "2b", "1/3", "2/3", 0.3777]], "relaxed_in": "r²SCAN", "starting_structure": "a measured one from the Crystallography Open Database"}, "values": {"slope_at_300_K_meV_per_K": -0.58, "zero_point_shift_meV": -934, "shift_at_300_K_meV": -1001, "change_from_0_to_300_K_meV": -67, "band_gap_at_300_K_in_r²SCAN_eV": 7.55, "by_vibrations_at_a_fixed_lattice": {"slope_at_300_K_meV_per_K": -0.4, "zero_point_shift_meV": -762, "shift_at_300_K_meV": -810}, "by_thermal_expansion": {"slope_at_300_K_meV_per_K": -0.18, "zero_point_shift_meV": -172, "shift_at_300_K_meV": -191}, "valence_edge_at_a_fixed_lattice": {"at": "Γ", "slope_at_300_K_meV_per_K": 0.15, "zero_point_shift_meV": 398, "shift_at_300_K_meV": 415}, "conduction_edge_at_a_fixed_lattice": {"at": "Γ", "slope_at_300_K_meV_per_K": -0.25, "zero_point_shift_meV": -365, "shift_at_300_K_meV": -396}, "frohlich_coupling": {"hole": 3.1, "electron": 1.6}, "frohlich_binding_meV": {"hole": 415, "electron": 211}, "frohlich_mass_m_e": {"hole": 2.3, "electron": 0.61}, "mean_electronic_permittivity": 2.9, "mean_static_permittivity": 7.2, "mean_polar_phonon_meV": 136, "mean_phonon_meV": 77, "rms_displacement_along_one_axis_pm": {"Be": {"0 K": 5.6, "300 K": 6.3}, "O": {"0 K": 4.6, "300 K": 5.5}}, "volume_change_in_a_learned_potential_percent": {"0 K": 1.52, "300 K": 1.68}, "axes_change_at_300_K_in_a_learned_potential_percent": {"a": 0.63, "c": 0.42}}, "measured": ["The measured band gap is 10.6 eV, at an unstated temperature, taken here to be of the form with space group P6_3mc (quoted by McLeod et al., arXiv:0908.1581, 2009).", "A measured gap includes the effects of vibrations and of spin–orbit coupling, which usually narrow it, and an optical one is lower again by the exciton's binding. Where the gap is indirect, a value that isn't said to be direct or indirect may be the lowest direct gap.", "Measured: band gap 10.4 eV.", "Measured: band gap 10.59 eV (ground-state structure, not zinc-blende; at Γ).", "Measured: band gap 10.6 eV.", "Measured: electronic permittivity 3 (optical dielectric constant).", "Measured: electronic permittivity 2.95 (wurtzite).", "Measured: static permittivity 6.5 (ceramic, at 1 MHz).", "Measured: static permittivity 6.7 (ceramic).", "Measured: static permittivity 6.6."], "ground_state": {"method": "r²SCAN", "program": "our DFT code", "energy_above_hull_meV_per_atom": 0, "band_gap_eV": 8.55, "magnetic_order": "none"}, "notes_on_the_results": {"notes": ["A second learned potential, PET-MAD, gives its own expansion, likewise of a structure that it relaxed, which moves the gap by −166 meV at 0 K and −182 meV at 300 K, with a slope of −0.159 meV/K.", "Halving that mesh moves the shifts at 0 and 300 K by 1 and 3 meV, and the slope by 0.01 meV/K.", "In VASP's runs for the vibrations, the gap between the wave vectors of the ground state's edges is 8.57 eV before any shift."]}, "run_times": {"this_property": ["Our DFT code, r²SCAN single point, 8 runs (4 atoms): from 1 s (486 k-points) to 5 s (1,764 k-points) on 4 vCPUs (Intel Xeon), summing to 28 s.", "Our DFT code, r²SCAN DFPT permittivity and Born charges with their ground state (4 atoms, 486 k-points): 9 s on 4 vCPUs (Intel Xeon).", "The learned potential PET-OMAD, relaxation, and quasi-harmonic phonons in supercells (4-atom unit cell): 55 s on 4 vCPUs (Intel Xeon).", "Our DFT code, r²SCAN single point with band energies, 7 runs (4 atoms, 486 k-points, bands at 88 k-points): 4 to 6 s each on 4 vCPUs (Intel Xeon), summing to 35 s.", "The learned potential PET-MAD, relaxation, and quasi-harmonic phonons in supercells (4-atom unit cell): 68 s on 4 vCPUs (Intel Xeon)."]}}